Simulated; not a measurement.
{"formula": "InMo3Te3", "space_group": "P6_3/m", "property": "shifts of the vibrations at Γ with pressure", "method": {"name": "harmonic modes at Γ, from force constants by displacements in r²SCAN+rVV10, in cells with 2% less and more volume, with the shape and atoms relaxed", "program": "The DFT code, with our own scripts for the modes and their slopes", "known_error": "In our only test on a metal, Sb, the slope was nearly twice the measured one, while in 14 insulators without moments, half of 62 measured slopes, all under 10 cm⁻¹ per GPa, were met within 0.4."}, "notes": ["A Grüneisen parameter is −d ln ν/d ln V, and a slope is that times the frequency over the bulk modulus, both at zero pressure and 0 K.", "Under 50 cm⁻¹ neither a Grüneisen parameter nor a slope counts as a value, since a small error in the forces can change them much.", "In our tests, two codes' Grüneisen parameters differed by up to 0.15 for lines above 170 cm⁻¹, and mostly by up to 0.4 for those from 90 to 150, and none under 90 was compared. For a line near 90 cm⁻¹ that pressure softens fast, they were −5.9 and −4.4.", "In our tests on 20 non-magnetic metals in r²SCAN, 1.5 times the k-points along each axis changed the highest line's Grüneisen parameter by 3% or less in 18, and by 10 and 14% in the other two.", "The k-points can move a metal's low modes far: in our tests a denser mesh raised one by half in one metal, and made a large imaginary one real in another.", "The values leave out spin–orbit coupling."], "caution": "Some of these results are doubtful; see the notes after them.", "values": {"highest_mode_slope_cm-1_per_GPa": 0.3, "highest_mode_gruneisen_parameter": 0.03, "least_gruneisen_parameter_of_modes_from_50_cm-1": 0.03, "modes": [{"frequency_cm-1": 33, "symmetry": "Bg", "allowed_in": "neither Raman nor infrared", "gruneisen_parameter": null, "slope_cm-1_per_GPa": null, "kinetic_energy_and_motion": "In 98%"}, {"frequency_cm-1": 39, "symmetry": "Au", "allowed_in": "infrared", "gruneisen_parameter": null, "slope_cm-1_per_GPa": null, "kinetic_energy_and_motion": "In 85%"}, {"frequency_cm-1": 40, "symmetry": "Ag", "allowed_in": "Raman", "gruneisen_parameter": null, "slope_cm-1_per_GPa": null, "kinetic_energy_and_motion": "Te 86%"}, {"frequency_cm-1": 40, "symmetry": "E1u", "allowed_in": "infrared", "gruneisen_parameter": null, "slope_cm-1_per_GPa": null, "kinetic_energy_and_motion": "In 84%"}, {"frequency_cm-1": 41, "symmetry": "E2g", "allowed_in": "Raman", "gruneisen_parameter": null, "slope_cm-1_per_GPa": null, "kinetic_energy_and_motion": "In 99%"}, {"frequency_cm-1": 88, "symmetry": "E1g", "allowed_in": "Raman", "gruneisen_parameter": 1.1, "slope_cm-1_per_GPa": 2.9, "kinetic_energy_and_motion": "Te 91%"}, {"frequency_cm-1": 90, "symmetry": "Bu", "allowed_in": "neither Raman nor infrared", "gruneisen_parameter": 0.3, "slope_cm-1_per_GPa": 0.8, "kinetic_energy_and_motion": "Te 98%"}, {"frequency_cm-1": 94, "symmetry": "E2g", "allowed_in": "Raman", "gruneisen_parameter": 0.8, "slope_cm-1_per_GPa": 2.1, "kinetic_energy_and_motion": "Te 98%"}, {"frequency_cm-1": 94, "symmetry": "Bg", "allowed_in": "neither Raman nor infrared", "gruneisen_parameter": 1.1, "slope_cm-1_per_GPa": 3.0, "kinetic_energy_and_motion": "Te 76%, Mo 21%"}, {"frequency_cm-1": 94, "symmetry": "E1u", "allowed_in": "infrared", "gruneisen_parameter": 0.7, "slope_cm-1_per_GPa": 2.0, "kinetic_energy_and_motion": "Te 88%"}, {"frequency_cm-1": 99, "symmetry": "E2u", "allowed_in": "neither Raman nor infrared", "gruneisen_parameter": 0.7, "slope_cm-1_per_GPa": 2.0, "kinetic_energy_and_motion": "Te 98%"}, {"frequency_cm-1": 124, "symmetry": "E2g", "allowed_in": "Raman", "gruneisen_parameter": 0.9, "slope_cm-1_per_GPa": 3.0, "kinetic_energy_and_motion": "Te 89%"}, {"frequency_cm-1": 136, "symmetry": "Bu", "allowed_in": "neither Raman nor infrared", "gruneisen_parameter": 0.7, "slope_cm-1_per_GPa": 2.7, "kinetic_energy_and_motion": "Te 99%; stretches Mo–Te"}, {"frequency_cm-1": 145, "symmetry": "Au", "allowed_in": "infrared", "gruneisen_parameter": 0.5, "slope_cm-1_per_GPa": 2.2, "kinetic_energy_and_motion": "Mo 56%, Te 44%; stretches Mo–Te"}, {"frequency_cm-1": 152, "symmetry": "Ag", "allowed_in": "Raman", "gruneisen_parameter": 0.7, "slope_cm-1_per_GPa": 2.8, "kinetic_energy_and_motion": "Te 100%; stretches Mo–Te"}, {"frequency_cm-1": 155, "symmetry": "Bg", "allowed_in": "neither Raman nor infrared", "gruneisen_parameter": 1.1, "slope_cm-1_per_GPa": 4.7, "kinetic_energy_and_motion": "Mo 78%, Te 22%; stretches Mo–Te"}, {"frequency_cm-1": 171, "symmetry": "E1u", "allowed_in": "infrared", "gruneisen_parameter": 0.31, "slope_cm-1_per_GPa": 1.5, "kinetic_energy_and_motion": "Mo 54%, Te 46%; stretches Mo–Te"}, {"frequency_cm-1": 181, "symmetry": "Ag", "allowed_in": "Raman", "gruneisen_parameter": 0.36, "slope_cm-1_per_GPa": 1.8, "kinetic_energy_and_motion": "Mo 86%; stretches Mo–Te"}, {"frequency_cm-1": 204, "symmetry": "E1g", "allowed_in": "Raman", "gruneisen_parameter": 0.26, "slope_cm-1_per_GPa": 1.5, "kinetic_energy_and_motion": "Mo 91%; stretches Mo–Te"}, {"frequency_cm-1": 204, "symmetry": "E2g", "allowed_in": "Raman", "gruneisen_parameter": 0.1, "slope_cm-1_per_GPa": 0.6, "kinetic_energy_and_motion": "Mo 97%"}, {"frequency_cm-1": 242, "symmetry": "E1u", "allowed_in": "infrared", "gruneisen_parameter": 0.25, "slope_cm-1_per_GPa": 1.7, "kinetic_energy_and_motion": "Mo 93%; stretches Mo–Te"}, {"frequency_cm-1": 244, "symmetry": "E2u", "allowed_in": "neither Raman nor infrared", "gruneisen_parameter": 0.36, "slope_cm-1_per_GPa": 2.5, "kinetic_energy_and_motion": "Mo 98%; stretches Mo–Te"}, {"frequency_cm-1": 257, "symmetry": "Bu", "allowed_in": "neither Raman nor infrared", "gruneisen_parameter": 0.2, "slope_cm-1_per_GPa": 1.5, "kinetic_energy_and_motion": "Mo 98%; stretches Mo–Te"}, {"frequency_cm-1": 270, "symmetry": "E2g", "allowed_in": "Raman", "gruneisen_parameter": 0.25, "slope_cm-1_per_GPa": 1.9, "kinetic_energy_and_motion": "Mo 92%; stretches Mo–Te"}, {"frequency_cm-1": 275, "symmetry": "Bu", "allowed_in": "neither Raman nor infrared", "gruneisen_parameter": 0.05, "slope_cm-1_per_GPa": 0.4, "kinetic_energy_and_motion": "Mo 99%"}, {"frequency_cm-1": 280, "symmetry": "Ag", "allowed_in": "Raman", "gruneisen_parameter": 0.03, "slope_cm-1_per_GPa": 0.3, "kinetic_energy_and_motion": "Mo 100%"}], "bulk_modulus_GPa": 35, "percent_change_of_axes_for_1_percent_of_volume": {"a": 0.48, "c": 0.05}}, "structure": {"cell": {"a": 9.456, "c": 4.581}, "sites": [["In", "2c", "1/3", "2/3", 0.25], ["Mo", "6h", 0.03, 0.1736, 0.25], ["Te", "6h", 0.373, 0.3073, 0.25]], "relaxed_in": "r²SCAN+rVV10", "starting_structure": "a calculated one from the Materials Project"}, "ground_state": {"method": "r²SCAN+rVV10", "program": "dft", "energy_above_hull_meV_per_atom": 0, "magnetic_order": "none"}, "notes_on_the_results": {"notes": ["If it's really a metal, free electrons largely hide the infrared lines.", "In its harmonic spectrum, by frozen waves, a mode at Γ or on the zone's boundary is too soft, beside the calculation's noise, to be sure of its frequency or that it's real."]}, "run_times": {"this_property": ["r²SCAN+rVV10 relaxation in a fixed cell, 5 runs (14 atoms, 128 k-points): from 9 s (3 steps) to 16 s (4 steps) on 16 vCPUs (AMD EPYC), summing to 59 s.", "r²SCAN+rVV10 finite-difference Γ-point phonons with their ground state, 3 runs (14 atoms, 297 k-points): 11 to 12 min each on 16 vCPUs (AMD EPYC), summing to 34 min.", "Together these used 9.4 vCPU-hours."]}}